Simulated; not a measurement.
{"formula": "NiTe2O5", "space_group": "Pnma", "property": "magnetic ground state among collinear orders", "method": {"name": "r²SCAN+U (U = 2.4 eV on Ni)", "program": "dft", "known_error": "On oxides and halides with a U in our tests, it told rightly whether a magnet has a net moment or is an antiferromagnet in 158 of 184, missed measured ordered moments by 0.3 μB on average, and gave an order to 10 of 11 that really have none. Its competing phases and elements may have used any of our builds. Put on one zero, their energies agreed within 0.13 meV per atom in nine of ten, but about one magnetic run in fifty ended in another state."}, "notes": ["The moments are spins alone, and a site's is that within a sphere whose radius is about 0.4 of its atom's shortest bond.", "A label such as O1 counts that element's sites, in the structure's order.", "The values with spin–orbit coupling rest on a further run, with no atom moved and the spins started along c. All the others leave it out.", "In our tests on oxides of divalent Mn or Ni, the gap in r²SCAN with a U was mostly too narrow, by up to 1.8 eV."], "caution": "Some of these results are doubtful; see the notes after them.", "values": {"magnetic_order": "antiferromagnetic", "kind_of_order_is_decided_in_this_method": true, "net_moment_μB_per_formula_unit": 0.0, "site_moments_μB": {"Ni": [1.7, -1.7], "O1": [0.06, -0.06], "O2": [0.07, -0.07], "O4": [0.05, -0.05]}, "with_spin_orbit": {"sizes_of_spin_moments_μB": {"Ni": 1.7}}, "without_it_on_the_same_k_points": {"sizes_of_spin_moments_μB": {"Ni": 1.7}}, "list_of_orders": [{"order": "the ground state's order (spins opposed in none of the Ni–Ni pairs at 3.01 Å, all at 5.99 Å and all at 6.64 Å)", "energy_meV_per_magnetic_atom": -4.4}, {"order": "spins opposed in 1/4 of the Ni–Ni pairs at 3.01 Å, 3/4 at 5.99 Å and 3/4 at 6.64 Å", "energy_meV_per_magnetic_atom": -2.8}, {"order": "spins opposed in half of the Ni–Ni pairs at 3.01 Å, half at 5.99 Å and all at 6.64 Å", "energy_meV_per_magnetic_atom": -2.4}, {"order": "spins opposed in all of the Ni–Ni pairs at 3.01 Å, none at 5.99 Å and all at 6.64 Å", "energy_meV_per_magnetic_atom": -2.3}, {"order": "parallel spins", "energy_meV_per_magnetic_atom": 0}]}, "structure": {"cell": {"a": 8.915, "b": 12.133, "c": 8.511}, "sites": [["Ni", "8d", 0.0184, 0.1228, 0.0152], ["Te", "4c", 0.107, 0.25, 0.7002], ["Te", "4c", 0.3363, 0.25, 0.1811], ["Te", "8d", 0.1485, 0.5128, 0.3381], ["O", "4c", 0.1243, 0.25, 0.1541], ["O", "4c", 0.4685, 0.25, 0.6309], ["O", "8d", 0.0091, 0.6286, 0.4021], ["O", "8d", 0.1162, 0.5137, 0.1198], ["O", "8d", 0.1534, 0.6302, 0.8218], ["O", "8d", 0.1906, 0.1129, 0.8533]], "relaxed_in": "r²SCAN+U (U = 2.4 eV on Ni)", "starting_structure": "a measured one from the Crystallography Open Database"}, "ground_state": {"method": "r²SCAN+U", "program": "dft", "energy_above_hull_meV_per_atom": 8}, "notes_on_the_results": {"notes": ["By their coarse meshes of k-points, the list's energies can be several meV off.", "Spins are parallel out to 3.09 Å, and opposed in all of the Ni–Ni pairs at 5.99 Å and in none at 6.08 Å. The spins form alternating (100) layers, 4.5 Å apart.", "This is the lowest state found from 34 collinear starts. The list's distances and energies, per Ni, are from rougher runs with fewer k-points, on the structure relaxed from parallel spins. With the full k-points, and relaxed only where that promised a gain, this state lies 4.4 meV per Ni below parallel spins. Relaxing this order promised next to no gain, so its structure is the one to which the parallel start relaxed. The list leaves out further states, from −2.2 up."]}}